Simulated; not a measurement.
{"formula": "Y3IrAl3Ge2", "space_group": "P-62m", "property": "Mössbauer parameters", "of": {"nucleus": "193Ir"}, "method": {"name": "r²SCAN", "program": "dft", "known_error": "These runs use's own PAW data, which differ from the ground state's."}, "notes": ["Spin–orbit coupling is left out, which can move the gradients at and beside Ir. In our tests it moved some heavy elements' by next to nothing, and Bi's in Bi₂Se₃ by over half."], "structure": {"cell": {"a": 6.956, "c": 4.227}, "sites": [["Y", "3f", 0.4145, 0, 0], ["Ir", "1a", 0, 0, 0], ["Al", "3g", 0.7729, 0, 0.5], ["Ge", "2d", "1/3", "2/3", 0.5]], "relaxed_in": "r²SCAN", "starting_structure": "a calculated one from the Open Quantum Materials Database"}, "values": {"sites": {"Ir": {"isomer_shift_mm_per_s": 0.75, "quadrupole_splitting_mm_per_s": 0.13, "Vzz_1e21_V_per_m2": 0.85, "asymmetry": 0, "Vzz_axis": "along c"}}}, "ground_state": {"method": "r²SCAN", "program": "dft", "energy_above_hull_meV_per_atom": 0, "magnetic_order": "none"}, "notes_on_the_results": {"notes": ["The parameters are for atoms at rest. Velocities are for the γ ray of 73 keV. The splitting has the sign of eQVzz, for the ground level's tabulated quadrupole moment Q of +751 mb (Stone, IAEA, INDC(NDS)-0833, 2021).", "At Ir, a coarser mesh of k-points changes the quadrupole splitting by 0.01 mm/s.", "By Löwdin's projections in the DFT code, Ir's d orbitals hold 8.09 electrons, and dxy + dx²−y² − (dxz + dyz)/2 − dz² is +0.14, with z along the axis of Vzz. These counts move charge from anions to cations, so they compare only between sites with like neighbours, and to about 0.03 electron. A positive imbalance makes Vzz more positive, but uneven p orbitals, which aren't counted, often outweigh it.", "The isomer shift is against Ir metal, from the density at the nucleus by a straight line that is fitted to the measured shifts of 7 sites. So few sites make the known error itself unsure, and five of them are complex ions, which we calculated in salts of our own choice."]}, "run_times": {"this_property": ["r²SCAN single point with electric field gradients (9 atoms, 2,736 k-points): 91 s on 4 vCPUs (Intel Xeon).", "r²SCAN single point with electric field gradients on a coarser k-mesh as a check (9 atoms, 1,215 k-points): 24 s on 4 vCPUs (Intel Xeon).", "r²SCAN single point (9 atoms, 588 k-points): 22 s on 4 vCPUs (AMD EPYC).", "Together these used 9.1 vCPU-minutes."]}}